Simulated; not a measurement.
{"film": "Mo", "face": "Mo(110)", "precursor": "MoBr4", "co_reactants": ["O2", "H2"], "about": "A calculated cycle of thermal atomic layer deposition (ALD), in growth on one face of the film itself, so it says nothing of nucleation on another material. Its values are calculated, and use a measurement only where they say so. The precursor and the process may never have been tried, and volatility wasn't calculated. * marks an adsorbed species, (g) a gas and (s) a solid. Formulas show which atoms are joined, and no multiple bonds.", "caveat": "In rev-vdW-DF2's tests of this slab with Cl, CO and an adatom, a finer k-mesh than the energies' moved an energy of adsorption by up to 0.03 eV (1.5%), a wider cell (where the site was the same) by 0.02 eV (0.8%), and more held layers by 0.02 eV (0.9%), where the percentages are of those energies' mean size.", "series": ["Thermal ALD on Mo(110) with O2 and then H2, in which the metal's precursor changes", "Thermal ALD on Mo(110) from MoBr4, in which the co-reactant changes", "Thermal ALD from MoBr4 and O2 and then H2, in which the film or its face changes"], "conditions": "MoBr4 at 10 Pa for 2 s, then O2 at 100 Pa for 10 s, then H2 at 100 Pa for 10 s, each followed by 5 s in vacuum.", "method": {"slab": "The slab was cut from the crystal at rev-vdW-DF2's lattice (a = 3.149 Å), and is 6.7 Å thick, with its lowest 50% of atoms held.", "dft": "Plane-wave PAW DFT in our DFT code. Each adsorbed fragment and each step was calculated alone on a slab about 11 to 14 Å wide. Learned potentials proposed poses and paths, and rev-vdW-DF2 gave the structures and the adsorbates' harmonic vibrations. r²SCAN+rVV10, optB88-vdW and RPBE are single points on those. optB88-vdW is close kin to rev-vdW-DF2, so their agreement shows little. RPBE has no dispersion, and can leave a molecule unbound on those structures, which acts as a false barrier to its landing, so its kinetics means little for bulky precursors.", "network": "The steps were listed by rule: the loss of each ligand, the scissions of small fragments, chosen transfers of H and of ligands, and the ways to volatile products. A step outside that list may be faster. A metal complex or silane that any of our cycles doses is taken only in the pose in which it lands, even where a step makes it on the face. Some have a form that is lower by 0.2 to about 2 eV, so such a step can be far too slow.", "rates": "Harmonic transition-state theory, on the adsorbates' own modes less a saddle's lowest, with those under 50 cm⁻¹ raised to that, and ideal gases with their full entropy. There's no tunnelling, and equivalent paths count once. Diffusion and a molecule's landing in its adsorbed state are assumed to have no barrier. An atom joins or leaves a solid, with no barrier, as a bare adatom. On a flat face a lone one usually lies well above the solid, so the last ligand may leave more easily at a real step or island. A metal atom can also do so with one of the face's O, as at a kink, and in a further run with one halogen. Either can give etching, which may or may not be real. Where DFT's layers of a compound film's own elements, or of Al or Zn, gather into islands, atoms also pass straight between those and the solids, which can speed etching as well as growth, though a step's values are a lone adatom's. Other atoms first have to leave theirs.", "simulation": "Our own mean-field rate equations, with 15 sites a nm² and nothing fitted to measurements, ran from the clean face for up to 100 cycles. Residues can go on building up for thousands, so even a growth that isn't marked as still changing may later fall, or stop. By-products never return, one with a metal, Si or B but no C or H leaves no faster than its vapour pressure in that functional allows (where it isn't also a reactant, and the calculated solids and 100 Pa of O2 can make it up; RPBE's is often many powers of ten above the others', and can give false etching), and the face keeps its structure. In a cycle, residues stay on top and block the face, and a solid that their chemical potentials favour is only noted. The precursor was also run by itself, on the steps that all its cycles on this face share, and once more with its metal's carbides, nitrides, oxides and phosphides free to grow and one atomic layer of the film within reach. Any carbon of its own can also become graphite, with no barrier, in a third such run, and in no other. In those three its own O, and its N except on a nitride, are crowded as its other fragments are. No other solid has a surface of its own, so the model can miss the growth of an oxide that ends a real window. The cycles ended sooner only where they repeated exactly, or were very slow to integrate. Any others are marked as still changing if their deposit varied by over 5% plus 0.005 atoms a nm² in the last 30, unless they swing. A swing's mean can depend on the time steps. Bare foreign adatoms that are under 1e-20 a site name no solid, unless the face also holds islands of them, or bare carbon chains.", "crowding": "A fragment's binding weakens as in DFT's layers of it, or of one with the same two or more atoms other than H, and steeply beyond the densest, which a small cell can make too sharp for a large ligand. Any other, and NH3, is raised by the layer's spreading pressure times its van der Waals footprint, and if it's volatile by at most its binding. Any attraction in DFT's layers is left out, unless single atoms gather into islands. A gas with a calculated vapour pressure counts as volatile above 1e-4 Pa, a sharp switch that can itself start or stop the growth. Only this cycle's own layers lend their curves, so another cycle on this face may crowd the same fragment differently. A molecule that may lie on top of the layer takes almost no room, so one that evaporates slowly can pile up past a layer. A metal complex's saddle is raised as its reactants are, and any other by the mean of its two sides. There are no hydrogen bonds between unlike species, so NH3 and H2O are hindered too much. In 5678 of our rev-vdW-DF2 calculations of a fragment or a saddle in a layer of another, made after this rule was chosen, the mean rise was 0.52 eV, and 0.80 eV by this rule, whose mean error was 0.50 eV (77% of the rises' mean size). 40% of those layers were of O, CO, Cl or F, and 75% on pure metals. A full layer can jam, since a step's products need their whole size in it, which can give a false lack of growth. Growth can be very sensitive to those sizes: making one residue 7% smaller cut one cycle's a hundredfold, and giving fragments that differ only in H their own sizes, in place of one, moved some onsets by over 200 K, in several functionals alike. The model also assumes that H crowds only H, that bare metal atoms crowd only each other, that a co-reactant's own O, N, halogen, Si, B, Al or Zn species crowd only each other (but for O beside a halide or oxide precursor), and that all the rest crowd each other. In DFT's layers those groups do crowd each other. The assumption stands in for a real layer's defects and for reactions on top of it, so the groups' amounts can add up to more than a real face holds. One further run has a single group."}, "checks_against_measurements": ["This model missed our pass mark against published processes (70% of each outcome right, and temperatures within 50 K, better than guessing their median and 75% in order). So did an earlier version, whose cases guided its changes. It ran at its own doses, on flat faces, and is fitted to no case, but wasn't built blind to any. Growth counted, self-limited or not, at any temperature that the paper tried, unless one foreign solid stayed favoured. The figures are rev-vdW-DF2's. Its new cases are too few for a pass. Of 6 processes that grew the metal, it grew it in 3, but all of those are just old cases with one more dose. In 6 that grew an oxide or a nitride, it grew no metal, but nothing else either. For 7 precursors, its temperatures of decomposition were a mean 219 K from the published ones (42% of the absolute temperature; +162 K with its sign), or 120 K (23%; +40 K) if their carbon can become graphite, against 85 K for guessing their median. Many of the published ones are only upper bounds, and one is disputed. On the old cases, which are no test of the changes, it grew the metal in 19 of the 24 that did (RPBE in 4, and rev-vdW-DF2 in 2 if every adsorbate crowds every other), and wrongly in 3 of the 11 that didn't. It was off by 78 K (16%; +58 K) in 18 lowest reported temperatures of growth, against 47 K for guessing, and by 267 K (50%; +255 K) in 8 of decomposition, or 126 K (24%; +37 K) with graphite, against 86 K. Temperatures outside 50 to 650 °C count as those ends, and without graphite 9 of the 15 precursors didn't decompose below 650 °C. Most of the processes that grew the metal burn the ligands of Ru, Rh or Ir, and none confirms the model's growth from a chloride, or of a silicide or an aluminide.", "Against the tabulated enthalpies of 26 whole reactions of 12 precursors (halides, carbonyls and RuO₄), for each molecule of precursor, the mean absolute error was 1.57 eV (47% of the mean size) in rev-vdW-DF2, 1.59 (47%) in r²SCAN+rVV10, 1.94 (57%) in optB88-vdW and 1.76 (52%) in RPBE. Every one was too far uphill in every method, so the methods' spread doesn't show this error. VASP repeated three of them in all but RPBE, and was a further 0.05 to 0.36 eV uphill (2% to 13% of the error). In rev-vdW-DF2, 93 differences between them of over 0.3 eV (5.1 on average) were 15% off, and 95% had the right sign. So rev-vdW-DF2 missed our pass mark (0.5 eV and 15%). For 3 that burn two precursors' ligands, the mean absolute error was 5.53 eV (8.9% of the mean size) in rev-vdW-DF2, 4.46 (7.1%) in r²SCAN+rVV10, 5.67 (9.1%) in optB88-vdW and 4.88 (7.8%) in RPBE. So rev-vdW-DF2 missed our pass mark (the same).", "Against 15 barriers of small molecules on Ru, Rh, Ir and NiAl, derived from measurements (three are those of functionals that match molecular beams, one of them RPBE), the mean absolute error was 0.41 eV (46% of the mean size) in rev-vdW-DF2, 0.50 (55%) in r²SCAN+rVV10, 0.35 (39%) in optB88-vdW and 0.16 (18%) in RPBE. On average rev-vdW-DF2 put the 7 from the gas 0.56 eV (77%) too low, the 5 splittings on the surface 0.29 eV (31%) too low and the 3 recombinations 0.28 eV (22%) too high. In rev-vdW-DF2, 29 differences between them of over 0.2 eV (0.87 on average) were 58% off, and 86% had the right sign. So rev-vdW-DF2 missed our pass mark (0.2 eV and 25%, with differences under 50% off and 85% right in sign). RPBE met it. Trends between faces are barely tested. No measured case had a halogen, a precursor or a large ligand, or was on Mo or a silicide.", "Against 9 binding energies of H, O and small molecules on Ru, Rh and Ir, derived from measurements, the mean absolute error was 0.33 eV (29% of the mean size) in rev-vdW-DF2, 0.49 (43%) in r²SCAN+rVV10, 0.33 (29%) in optB88-vdW and 0.29 (25%) in RPBE. In rev-vdW-DF2, all of them were too strong. RPBE's error is mostly that of NH₃ and two alkanes, which it binds too weakly or not at all. In rev-vdW-DF2, 7 differences between them of over 0.2 eV (0.61 on average) were 25% off, and 100% had the right sign. So rev-vdW-DF2 missed our pass mark (0.2 eV and 25%, with differences under 50% off and 85% right in sign). Trends between faces are barely tested. No measured case had a halogen, a precursor or a large ligand, or was on Mo or a compound."], "this_network": {"fragments": 23, "steps": {"with a saddle": 22, "with no saddle on their lowest proposed path": 3, "with an estimated top": 4, "dropped, since a fragment of theirs falls apart by itself": 3}, "layers": 4}, "how_steps_are_given": "Each functional's list is the reaction energy and the barrier (electronic, in eV), and log10 of the rate constant per second at 200, 300 and 400 °C. All are for the bare face, and count from reactants that lie apart, so crowding changes them. A rate is the constant times each reactant's coverage, and a landing's is for one site at its dose's pressure. The bonds and the prefactor are rev-vdW-DF2's, and the prefactor goes with the electronic barrier at 300 °C. The lists of fastest steps rank only scissions, chosen transfers and desorption, and not additions or most other reverse steps, which may be faster.", "cycle": {"simulation": "rev-vdW-DF2's at 400 °C", "outcome": "no growth of Mo", "route": "A closed route for one unit of film, which doesn't run at any useful rate. It's pieced together from the commonest steps in any of that simulation's cycles, with a preference for taking up a co-reactant and for ordinary by-products. On balance this route takes up no O2.", "net": {"reaction": "MoBr4(g) + 2 H2(g) → Mo(s) + 4 HBr(g)", "electronic energy, and free energy at 200, 300 and 400 °C with each gas at 1 bar, in eV": {"rev-vdW-DF2": [0.82, 0.17, 0.04, -0.08], "r²SCAN+rVV10": [1.23, 0.58, 0.45, 0.33], "optB88-vdW": [1.17, 0.52, 0.39, 0.27], "RPBE": [1.04, 0.39, 0.26, 0.14]}, "agreement": "The functionals agree on the sign at 300 °C, where they differ by up to 0.41 eV, or 144% of its mean size.", "by_other_methods": {"about": "Enthalpy at 298 K, partly from measurement. The gases and the solid's free atoms are in each method, in Gaussians, with rev-vdW-DF2's vibrations. The atoms condense by their elements' measured enthalpies of sublimation (CRC Handbook, 2000), and a compound forms from its elements in rev-vdW-DF2. It has no spin–orbit coupling, whose lowering of a heavy atom would put deposition further downhill. No rate or simulation uses it. Against the tabulated enthalpies of 12 reductions of gaseous halides and oxides by H₂, the mean absolute error was 0.46 eV (20% of the mean size) in ωB97M-V, 0.55 (23%) in ωB97M(2) and 0.35 (15%) in CCSD(T). So ωB97M-V missed our pass mark (0.5 eV and 15%). On the 26 reactions by which the slabs' methods were checked, the mean absolute error was 0.72 eV (21% of the mean size) in ωB97M-V, 0.85 (25%) in ωB97M(2) and 0.32 (9.4%) in CCSD(T). On the 3 that burn ligands, the mean absolute error was 1.68 eV (2.7% of the mean size) in ωB97M-V, 1.68 (2.7%) in ωB97M(2) and 0.32 (2.1%) in CCSD(T) (on the 1 that gave a value). No scored case had Rh or Ir.", "enthalpy_at_25_°C_eV": {"CCSD(T)": -0.17, "ωB97M-V": -0.33, "ωB97M(2)": 0.14}}}, "doses": [{"dose": "MoBr4", "sum": "MoBr4(g) + 4 H* → Mo(s) + 4 HBr(g)", "steps": [{"step": "MoBr4(g) → MoBr4*", "rev-vdW-DF2": [-6.38, 0.0, 3.6, 3.6, 3.5], "r²SCAN+rVV10": [-6.63, 0.0, 3.6, 3.6, 3.5], "optB88-vdW": [-6.23, 0.0, 3.6, 3.6, 3.5], "RPBE": [-4.08, 0.0, 3.6, 3.6, 3.5]}, {"step": "MoBr4* → MoBr2* + 2 Br*, with no saddle by assumption", "note": "Many starts of MoBr4* fell apart as they relaxed on the learned potential PET-MAD, so the simulation lets it split and rejoin with no saddle, beside any path that has one. DFT didn't test that.", "reaction_energy_eV": {"rev-vdW-DF2": -0.76, "r²SCAN+rVV10": -0.69, "optB88-vdW": -0.8, "RPBE": -1.07}}, {"step": "MoBr2* → MoBr* + Br*", "rev-vdW-DF2": [-0.09, 0.23, 10.0, 10.5, 10.8], "r²SCAN+rVV10": [-0.15, 0.16, 10.8, 11.1, 11.3], "optB88-vdW": [-0.06, 0.29, 9.4, 9.9, 10.3], "RPBE": [-0.02, 0.43, 7.9, 8.7, 9.3], "bonds_at_the_saddle": "Mo–Br 3.33 Å", "log10_prefactor": 12.5}, {"step": "MoBr* → Mo* + Br*", "note": "Its lowest proposed path had no saddle. Any further barrier is the height of a pose on that path over the lowest one.", "rev-vdW-DF2": [-0.31, 0.0, 13.0, 13.1, 13.1], "r²SCAN+rVV10": [-0.32, 0.0, 13.0, 13.1, 13.1], "optB88-vdW": [-0.29, 0.0, 13.0, 13.1, 13.1], "RPBE": [-0.22, 0.0, 12.9, 12.8, 12.7], "log10_prefactor": 13.1}, {"step": "Br* + H* → HBr*", "times": "4", "rev-vdW-DF2": [2.56, 2.64, -13.7, -8.8, -5.3], "r²SCAN+rVV10": [2.78, 2.86, -16.1, -10.8, -7.0], "optB88-vdW": [2.56, 2.62, -13.5, -8.6, -5.2], "RPBE": [2.48, 2.48, -12.5, -7.8, -4.5], "bonds_at_the_saddle": "Br–H 1.47 Å", "log10_prefactor": 14.4}, {"step": "HBr* → HBr(g)", "times": "4", "rev-vdW-DF2": [0.52, 0.52, 9.7, 10.5, 11.1], "r²SCAN+rVV10": [0.58, 0.58, 9.0, 9.9, 10.6], "optB88-vdW": [0.5, 0.5, 9.8, 10.6, 11.2], "RPBE": [-0.05, 0.0, 13.0, 13.1, 13.1], "log10_prefactor": 15.1}, {"step": "Mo* → Mo(s)", "reaction_energy_eV": {"rev-vdW-DF2": -1.12, "r²SCAN+rVV10": -1.18, "optB88-vdW": -1.03, "RPBE": -0.99}}]}, {"dose": "H2", "sum": "2 H2(g) → 4 H*", "steps": [{"step": "H2(g) → H2*", "times": "2", "rev-vdW-DF2": [-0.4, 0.0, 5.8, 5.7, 5.7], "r²SCAN+rVV10": [-0.49, 0.0, 5.8, 5.7, 5.7], "optB88-vdW": [-0.35, 0.0, 5.8, 5.7, 5.7], "RPBE": [-0.21, 0.0, 5.8, 5.7, 5.7]}, {"step": "H2* → 2 H*, with no saddle by assumption", "times": "2", "note": "Many starts of H2* fell apart as they relaxed on the learned potential PET-MAD, so the simulation lets it split and rejoin with no saddle, beside any path that has one. DFT didn't test that.", "reaction_energy_eV": {"rev-vdW-DF2": -1.01, "r²SCAN+rVV10": -1.13, "optB88-vdW": -0.99, "RPBE": -0.95}}]}]}, "competing_reactions": {"fastest_steps_of_each_reactant_and_ligand": {"MoBr4*": [{"step": "MoBr4* → MoBr2* + 2 Br*, with no saddle by assumption", "values": "as above"}, {"step": "MoBr4* → MoBr* + 3 Br*", "note": "Its top isn't a converged saddle, but is held where a learned potential's was. In DFT further bonds parted beyond its top. No minimum was found for MoBr3*, whose pieces stand for it.", "rev-vdW-DF2": [-0.85, 0.0, 12.1, 12.1, 12.1], "r²SCAN+rVV10": [-0.84, 0.0, 12.2, 12.1, 12.1], "optB88-vdW": [-0.86, 0.0, 12.1, 12.1, 12.1], "RPBE": [-1.09, 0.0, 12.1, 12.1, 12.1], "log10_prefactor": 12.1}, {"step": "MoBr4* → MoBr4(g)", "rev-vdW-DF2": [6.38, 6.38, -49.0, -37.4, -29.2], "r²SCAN+rVV10": [6.63, 6.63, -51.6, -39.5, -31.0], "optB88-vdW": [6.23, 6.23, -47.4, -36.1, -28.1], "RPBE": [4.08, 4.08, -24.5, -17.1, -12.0], "log10_prefactor": 18.7}], "O2*": [{"step": "O2* → 2 O*", "rev-vdW-DF2": [-6.85, 0.08, 11.6, 11.7, 11.8], "r²SCAN+rVV10": [-7.38, 0.05, 11.9, 12.0, 12.1], "optB88-vdW": [-6.89, 0.08, 11.6, 11.8, 11.9], "RPBE": [-6.29, 0.14, 11.0, 11.2, 11.4], "bonds_at_the_saddle": "O–O 1.30 Å", "log10_prefactor": 12.4}, {"step": "O2* → O2(g)", "rev-vdW-DF2": [1.65, 1.65, -1.2, 1.7, 3.7], "r²SCAN+rVV10": [1.42, 1.42, 1.2, 3.7, 5.4], "optB88-vdW": [1.7, 1.7, -1.8, 1.2, 3.3], "RPBE": [1.24, 1.24, 3.1, 5.3, 6.8], "log10_prefactor": 16.2}], "H2*": [{"step": "H2* → 2 H*", "rev-vdW-DF2": [-1.01, 0.07, 12.9, 12.9, 13.0], "r²SCAN+rVV10": [-1.13, 0.05, 13.0, 13.1, 13.1], "optB88-vdW": [-0.99, 0.09, 12.7, 12.8, 12.8], "RPBE": [-0.95, 0.07, 12.9, 12.9, 12.9], "bonds_at_the_saddle": "H–H 1.02 Å", "log10_prefactor": 13.5}, {"step": "H2* → H2(g)", "rev-vdW-DF2": [0.4, 0.4, 10.5, 11.1, 11.6], "r²SCAN+rVV10": [0.49, 0.49, 9.5, 10.3, 10.9], "optB88-vdW": [0.35, 0.35, 11.0, 11.6, 11.9], "RPBE": [0.21, 0.21, 12.6, 12.8, 13.0], "log10_prefactor": 14.7}]}, "the_precursor_alone": {"about": "One dose and purge of the precursor on the clean face at 400 °C, in rev-vdW-DF2's simulation.", "gases_given_off_less_taken_up_per_nm2": {"MoBr4(g)": -1.8, "Br2(g)": 0.088}, "left_on_each_nm2": {"Br*": 7.2}, "one_of_its_routes": "MoBr4(g) → Mo(s) + 4 Br*", "steps": [{"step": "MoBr4(g) → MoBr4*", "values": "as above"}, {"step": "MoBr4* → MoBr2* + 2 Br*, with no saddle by assumption", "values": "as above"}, {"step": "MoBr2* → MoBr* + Br*", "values": "as above"}, {"step": "MoBr* → Mo* + Br*", "values": "as above"}, {"step": "Mo* → Mo(s)", "values": "as above"}]}, "by_thermodynamics": {"about": "Each reactant's most favourable overall reaction by itself or with the film, whatever its rate, among the calculated solids and this network's gases, by rev-vdW-DF2's free energy at 300 °C.", "MoBr4": {"reaction": "Mo(s) + MoBr4(g) → 2 MoBr2(s)", "electronic energy, and free energy at 200, 300 and 400 °C with each gas at 1 bar, in eV": {"rev-vdW-DF2": [-2.62, -1.41, -1.17, -0.94], "r²SCAN+rVV10": [-2.61, -1.39, -1.16, -0.92], "optB88-vdW": [-2.76, -1.55, -1.31, -1.08], "RPBE": [-1.09, 0.12, 0.36, 0.59]}, "agreement": "The functionals disagree on the sign at 300 °C, where they differ by up to 1.67 eV, or 167% of its mean size."}, "O2": {"reaction": "Mo(s) + O2(g) → MoO2(s)", "electronic energy, and free energy at 200, 300 and 400 °C with each gas at 1 bar, in eV": {"rev-vdW-DF2": [-6.27, -5.32, -5.13, -4.94], "r²SCAN+rVV10": [-6.48, -5.53, -5.34, -5.15], "optB88-vdW": [-6.56, -5.61, -5.42, -5.23], "RPBE": [-5.19, -4.23, -4.04, -3.86]}, "agreement": "The functionals agree on the sign at 300 °C, where they differ by up to 1.38 eV, or 28% of its mean size."}, "H2": "none"}, "decomposition_in_the_gas": {"method": "Single points in Gaussian bases in our DFT code, on PBE0-D3(BJ) structures, for the single steps that a search with the learned potential OrbMol-v2 found likeliest. Saddles have transition-state theory's rates, and bonds that break without one a ceiling, from rejoining at every collision. The rates are for 10 Pa of the vapour in 100 Pa of N2, and are forward ones alone, so less is lost where the products rejoin. Surfaces, chains and routes of several steps aren't counted, and can be far faster. Against 5 measured rates of silanes' and aluminium alkyls' eliminations at high pressure, the rates were off by a mean factor of 18.1 in ωB97M-V, 19.8 in PBE0-D3(BJ) and 86.0 in r²SCAN-D4. As free-energy barriers, in ωB97M-V, 8 differences between them of over 0.2 eV (0.68 on average) were 29% off, and 100% had the right sign. So ωB97M-V missed our pass mark (tenfold, with differences under 50% off and 85% right in sign). No transition metal's rate was checked, nor the slowing at low pressure. These rates aren't in the simulation.", "MoBr4": {"fastest_at_400_°C": "MoBr4 → MoBr3 + Br", "log10 of a ceiling on the calculated channels' forward rate per second at 200, 300 and 400 °C": {"ωB97M-V": [-12.1, -7.7, -4.7], "PBE0-D3(BJ)": [-14.4, -9.6, -6.3], "r²SCAN-D4": [-16.7, -11.4, -7.8], "ωB97M(2)": [-14.8, -9.8, -6.5], "CCSD(T)": [-13.7, -9.0, -5.8]}}, "O2": {"fastest_at_400_°C": "O2 → 2 O", "log10 of a ceiling on the calculated channels' forward rate per second at 200, 300 and 400 °C": {"ωB97M-V": [-48.3, -38.7, -32.0], "PBE0-D3(BJ)": [-49.1, -39.4, -32.5], "r²SCAN-D4": [-51.4, -41.2, -34.1], "ωB97M(2)": [-47.9, -38.4, -31.7], "CCSD(T)": [-45.8, -36.6, -30.2]}}, "H2": {"fastest_at_400_°C": "H2 → 2 H", "log10 of a ceiling on the calculated channels' forward rate per second at 200, 300 and 400 °C": {"ωB97M-V": [-39.8, -31.6, -25.8], "PBE0-D3(BJ)": [-38.0, -30.1, -24.5], "r²SCAN-D4": [-39.4, -31.3, -25.6], "ωB97M(2)": [-39.8, -31.6, -25.8], "CCSD(T)": [-40.2, -31.9, -26.1]}}}}, "simulated_growth": {"about": "Simulated every 25 °C. Growth is the metal's atoms a nm² in the last cycle, and counts from 0.15. It's unlimited, as in chemical vapour deposition, if it's over 30 or if a dose of the precursor by itself still deposits over a quarter as much after 200 to 1,900 s of it, on the shared steps, which lack any traps or routes that this cycle's add. That deposit may then still be changing, by tenfold or more. What one reactant deposits otherwise is named at about that share, and etching is a net loss of the metal. Such rates assume an endless supply of gas. Self-limited growth needn't be saturated, since the cycle may clear the residues that stop a reactant by itself. A window is where growth is self-limited, the metal's share of the deposit is within 9 at.% of the film's, the precursor doesn't go on depositing with its residues, and no foreign solid is named. One is named only if it's favoured at the end of every dose (in unlimited growth, of the precursor's), among the elements and the incomplete set of compounds, nearly all binary, that were calculated. The face also has to hold over one atom a nm² of each of its foreign elements, even if only in whole ligands, so a solid may be favoured within a window too. Of several, the one that gains most for each of its atoms is named, though another may be more stable. All four functionals put every checked deposition from a halide, a carbonyl or RuO4 too far uphill, by about half of its enthalpy's mean size, so a lack of growth, or etching, may be false even where they agree.", "doubt": "Up to 400 °C the film is etched as MoOBr3 in only some functionals (375 to 400 °C in RPBE), so that may be their error. Near or below the simulated amounts of O*, DFT's layers rebuild the face or react, so their saturation is unsure, and a real face may go on reacting.", "rev-vdW-DF2": {"outcomes": {"50 to 225 °C": "no growth of Mo, with solid MoO2 favoured", "250 to 425 °C": "no growth of Mo", "450 to 650 °C": "unlimited growth"}, "°C": [100, 150, 200, 250, 300, 350, 400], "Mo in a cycle": [0, 0, 0, 0, 0, 0, 0.048], "Mo from the precursor alone": [0, 0, 0, 0, 0, 0.02, 0.054], "at_400_°C_where_the_cycles_give_no_growth": {"left_on_each_nm2": {"O*": 14}, "most_limiting_step": "2 Br* → Br2(g), in the dose and purge of MoBr4. Its barrier on the bare face is 5.62 eV. Made ten times faster both ways, it raises the growth a few cycles later from 0.048 to 0.2, the most of 10 tried that pile up no residue. Over the last 20 of 200 more cycles the mean growth is 0.2 with that haste, and 0.048 without."}}, "r²SCAN+rVV10": {"outcomes": {"50 to 300 °C": "no growth of Mo, with solid MoO2 favoured", "325 to 550 °C": "no growth of Mo", "575 to 650 °C": "unlimited growth"}, "°C": [100, 150, 200, 250, 300, 350, 400], "Mo in a cycle": [0, 0, 0, 0, 0, 0, 0], "Mo from the precursor alone": [0, 0, 0, 0, 0, 0, 0], "at_400_°C_where_the_cycles_give_no_growth": {"left_on_each_nm2": {"O*": 14}}}, "optB88-vdW": {"outcomes": {"50 to 300 °C": "no growth of Mo, with solid MoO2 favoured", "325 to 450 °C": "no growth of Mo", "475 °C": "unlimited growth, with solid MoBr2 favoured", "500 to 650 °C": "unlimited growth"}, "°C": [100, 150, 200, 250, 300, 350, 400], "Mo in a cycle": [0, 0, 0, 0, 0, 0.0066, 0.021], "Mo from the precursor alone": [0, 0, 0, 0, 0, 0.0088, 0.022], "at_400_°C_where_the_cycles_give_no_growth": {"left_on_each_nm2": {"O*": 14}, "most_limiting_step": "2 Br* → Br2(g), in the dose and purge of O2. Its barrier on the bare face is 5.60 eV. Made ten times faster both ways, it raises the growth a few cycles later from 0.021 to 0.095, the most of 11 tried that pile up no residue. Over the last 20 of 200 more cycles the mean growth is 0.095 with that haste, and 0.021 without."}}, "RPBE": {"outcomes": {"50 to 175 °C": "no growth of Mo, with solid Mo4O11 favoured", "200 to 350 °C": "no growth of Mo", "375 to 650 °C": "etching"}, "°C": [100, 150, 200, 250, 300, 350, 400], "Mo in a cycle": [0, 0, 0, 0, 0, -0.081, -0.92], "Mo from the precursor alone": [0, 0, 0, 0, 0, -0.1, -1.0], "at_350_°C_where_the_cycles_give_no_growth": {"left_on_each_nm2": {"O*": 14}}}, "rev-vdW-DF2, if every adsorbate crowds every other": {"50 to 575 °C": "no growth of Mo, with solid MoO2 favoured", "600 to 650 °C": "unlimited growth"}, "rev-vdW-DF2, if a metal atom can join or leave the film with one halogen, as at a kink": {"50 to 225 °C": "no growth of Mo, with solid MoO2 favoured", "250 to 425 °C": "no growth of Mo", "450 to 650 °C": "unlimited growth"}}, "one_simulated_cycle": {"about": "Cycle 3 of rev-vdW-DF2's simulation at 400 °C, on each nm². Only the largest amounts are given.", "doses": [{"dose": "MoBr4", "gases_given_off_less_taken_up": {"MoBr4(g)": -14, "MoOBr3(g)": 14, "Br2(g)": 3.6, "MoOBr4(g)": 0.087}, "left_after_its_purge": {"Br*": 7.2}}, {"dose": "O2", "gases_given_off_less_taken_up": {"O2(g)": -7.7, "Br2(g)": 3.6}, "left_after_its_purge": {"O*": 15}}, {"dose": "H2", "gases_given_off_less_taken_up": {"H2(g)": -1.1, "H2O(g)": 1.1}, "left_after_its_purge": {"O*": 14}}]}, "simulated_window_up_to_400_°C": {"rev-vdW-DF2": "none", "r²SCAN+rVV10": "none", "optB88-vdW": "none", "RPBE": "none", "agreement": "No functional has one.", "rev-vdW-DF2, if every adsorbate crowds every other": "none", "rev-vdW-DF2, if a metal atom can join or leave the film with one halogen, as at a kink": "none"}}